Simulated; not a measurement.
{"series": "Ions by the loss of OH2 from AlHₙ(OH2), in the gas", "what_changes": "the number of H ligands, n", "about": "These values are gathered from the members' own records, and the series may have further members that aren't given here. A pair of members is compared in the methods that have both. The methods disagree on it if two put it in opposite orders, each by more than any stated margin, and it's otherwise too close to tell if one is within that margin. Signs are counted likewise. A percentage is null where the mean size is within the margin. Agreement between methods doesn't show that they're right.", "quantities": [{"quantity": "the threshold at 0 K of dissociative ionisation, in eV", "methods_and_checks": ["A threshold is the least energy that an electron has to bring for the parts at rest, with no barrier or resonance calculated, and a negative one means that the step gives out energy. Single points in PySCF, in a triple-zeta basis with diffuse functions (quadruple zeta for CCSD(T)), on ωB97X-D3(BJ) structures, with a shared spin–orbit shift and, unless the value is vertical, zero-point energy. A member may never have been made. Each ion has the lowest form that any start reached. Other isomers weren't searched for, and may lie lower. The check that follows covers only the members that are marked as within it. On 16 measured thresholds of dissociative ionisation (of halomethanes, three hydrides and three carbonyls), ωB97M-V is off by a mean of 0.25 eV (2.1%), which passes the limit of 3% that was set beforehand, as do its trends."], "members": [{"member": "e⁻ + Al(OH2) → Al⁺ + H2O + 2 e⁻", "note": "Al(OH2) keeps 1 imaginary mode, of up to 121i cm⁻¹, which pushing the atoms that way didn't remove.", "ωB97M-V": 5.97, "PBE0-D3(BJ)": 6.46, "r²SCAN-D4": 6.52, "B2GP-PLYP-D3(BJ)": 6.18, "CCSD(T)": 6.28}, {"member": "e⁻ + AlH(OH2) → AlH⁺ + H2O + 2 e⁻", "note": "AlH(OH2) keeps 1 imaginary mode, of up to 111i cm⁻¹, which pushing the atoms that way didn't remove.", "ωB97M-V": 8.56, "PBE0-D3(BJ)": 8.53, "r²SCAN-D4": 8.45, "B2GP-PLYP-D3(BJ)": 8.46, "CCSD(T)": 8.65}, {"member": "e⁻ + AlH2(OH2) → AlH2⁺ + H2O + 2 e⁻", "ωB97M-V": 7.55, "PBE0-D3(BJ)": 7.84, "r²SCAN-D4": 7.95, "B2GP-PLYP-D3(BJ)": 7.64, "CCSD(T)": 7.72}, {"member": "e⁻ + AlH3(OH2) → AlH3⁺ + H2O + 2 e⁻", "ωB97M-V": 11.12, "PBE0-D3(BJ)": 10.98, "r²SCAN-D4": 10.97, "B2GP-PLYP-D3(BJ)": 11.05, "CCSD(T)": 11.21}], "agreement": {"margin": 0.05, "all methods": {"on_each_member's_sign": {"agree": 4, "disagree": 0}, "on_each_pair's_order": {"agree": 6, "disagree": 0}}, "PBE0-D3(BJ) against ωB97M-V": {"on_each_member's_sign": {"agree": 4, "disagree": 0}, "on_each_pair's_order": {"agree": 6, "disagree": 0}, "mean_difference": 0.153, "mean_absolute_difference_as_percent_of_the_mean_size": 2.9, "mean_absolute_difference_in_changes_between_members_as_percent_of_their_mean_size": 13.4}, "r²SCAN-D4 against ωB97M-V": {"on_each_member's_sign": {"agree": 4, "disagree": 0}, "on_each_pair's_order": {"agree": 6, "disagree": 0}, "mean_difference": 0.173, "mean_absolute_difference_as_percent_of_the_mean_size": 3.6, "mean_absolute_difference_in_changes_between_members_as_percent_of_their_mean_size": 15.9}, "B2GP-PLYP-D3(BJ) against ωB97M-V": {"on_each_member's_sign": {"agree": 4, "disagree": 0}, "on_each_pair's_order": {"agree": 6, "disagree": 0}, "mean_difference": 0.0325, "mean_absolute_difference_as_percent_of_the_mean_size": 1.4, "mean_absolute_difference_in_changes_between_members_as_percent_of_their_mean_size": 6.6}, "CCSD(T) against ωB97M-V": {"on_each_member's_sign": {"agree": 4, "disagree": 0}, "on_each_pair's_order": {"agree": 6, "disagree": 0}, "mean_difference": 0.165, "mean_absolute_difference_as_percent_of_the_mean_size": 2.0, "mean_absolute_difference_in_changes_between_members_as_percent_of_their_mean_size": 4.5}}}, {"quantity": "the threshold at 0 K of dissociative attachment, with the electron on what remains, in eV", "methods_and_checks": ["A threshold is the least energy that an electron has to bring for the parts at rest, with no barrier or resonance calculated, and a negative one means that the step gives out energy. Single points in PySCF, in a triple-zeta basis with diffuse functions (quadruple zeta for CCSD(T)), on ωB97X-D3(BJ) structures, with a shared spin–orbit shift and, unless the value is vertical, zero-point energy. A member may never have been made. Each ion has the lowest form that any start reached. Other isomers weren't searched for, and may lie lower. Thresholds of attachment aren't checked against measurements."], "members": [{"member": "e⁻ + Al(OH2) → Al⁻ + H2O", "note": "Al(OH2) keeps 1 imaginary mode, of up to 121i cm⁻¹, which pushing the atoms that way didn't remove.", "ωB97M-V": -0.01, "PBE0-D3(BJ)": -0.13, "r²SCAN-D4": -0.22, "B2GP-PLYP-D3(BJ)": 0.0, "CCSD(T)": -0.12}, {"member": "e⁻ + AlH(OH2) → AlH⁻ + H2O", "note": "AlH(OH2) keeps 1 imaginary mode, of up to 111i cm⁻¹, which pushing the atoms that way didn't remove.", "ωB97M-V": 0.31, "PBE0-D3(BJ)": 0.08, "r²SCAN-D4": 0.01, "B2GP-PLYP-D3(BJ)": 0.23, "CCSD(T)": 0.16}, {"member": "e⁻ + AlH2(OH2) → AlH2⁻ + H2O", "ωB97M-V": -0.52, "PBE0-D3(BJ)": -0.37, "r²SCAN-D4": -0.27, "B2GP-PLYP-D3(BJ)": -0.34, "CCSD(T)": -0.5}, {"member": "e⁻ + AlH3(OH2) → AlH3⁻ + H2O", "ωB97M-V": 0.5, "PBE0-D3(BJ)": 0.27, "r²SCAN-D4": 0.24, "B2GP-PLYP-D3(BJ)": 0.46, "CCSD(T)": 0.38}], "agreement": {"margin": 0.05, "all methods": {"on_each_member's_sign": {"agree": 2, "disagree": 0, "too_close_to_tell": 2}, "on_each_pair's_order": {"agree": 5, "disagree": 0, "too_close_to_tell": 1}}, "PBE0-D3(BJ) against ωB97M-V": {"on_each_member's_sign": {"agree": 3, "disagree": 0, "too_close_to_tell": 1}, "on_each_pair's_order": {"agree": 6, "disagree": 0}, "mean_difference": -0.107, "mean_absolute_difference_as_percent_of_the_mean_size": 54.5, "mean_absolute_difference_in_changes_between_members_as_percent_of_their_mean_size": 37.0}, "r²SCAN-D4 against ωB97M-V": {"on_each_member's_sign": {"agree": 2, "disagree": 0, "too_close_to_tell": 2}, "on_each_pair's_order": {"agree": 5, "disagree": 0, "too_close_to_tell": 1}, "mean_difference": -0.13, "mean_absolute_difference_as_percent_of_the_mean_size": 76.1, "mean_absolute_difference_in_changes_between_members_as_percent_of_their_mean_size": 50.3}, "B2GP-PLYP-D3(BJ) against ωB97M-V": {"on_each_member's_sign": {"agree": 3, "disagree": 0, "too_close_to_tell": 1}, "on_each_pair's_order": {"agree": 6, "disagree": 0}, "mean_difference": 0.0175, "mean_absolute_difference_as_percent_of_the_mean_size": 23.1, "mean_absolute_difference_in_changes_between_members_as_percent_of_their_mean_size": 24.6}, "CCSD(T) against ωB97M-V": {"on_each_member's_sign": {"agree": 3, "disagree": 0, "too_close_to_tell": 1}, "on_each_pair's_order": {"agree": 6, "disagree": 0}, "mean_difference": -0.09, "mean_absolute_difference_as_percent_of_the_mean_size": 29.9, "mean_absolute_difference_in_changes_between_members_as_percent_of_their_mean_size": 15.4}}}]}